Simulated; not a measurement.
{"formula": "Y2CrAlC", "space_group": "P4/mmm", "property": "magnetic ground state among collinear orders", "method": {"name": "r²SCAN", "program": "dft", "known_error": "On metals of V to Ni other than oxides and halides in our tests, it told rightly whether a magnet has a net moment or is an antiferromagnet in 82 of 96, made strong magnets' net moments 14% too large on average, and gave moments to 13 of 22 that have no magnetic order. Its competing phases and elements may have used any of our builds. Put on one zero, their energies agreed within 0.13 meV per atom in nine of ten, but about one magnetic run in fifty ended in another state."}, "notes": ["The moments are spins alone, and a site's is that within a sphere whose radius is about 0.4 of its atom's shortest bond.", "r²SCAN puts the magnetic metals Cr, Fe and Co too low in energy beside many of their compounds, so one that has been made can seem unstable, most of all where that element is among its competing phases.", "Plain r²SCAN's moments in the antiferromagnetic metals that we tested were about right where the measured ones are large, but 1 to 2 μB too high where those are about 2 μB or less. Plain r²SCAN also gives moments, small or large, to many metals that have no magnetic order."], "caution": "Some of these results are doubtful; see the notes after them.", "structure": {"cell": {"a": 4.986, "c": 3.919}, "sites": [["Y", "2e", 0, 0.5, 0.5], ["Cr", "1a", 0, 0, 0], ["Al", "1c", 0.5, 0.5, 0], ["C", "1b", 0, 0, 0.5]], "relaxed_in": "r²SCAN", "starting_structure": "a calculated one from the Alexandria database"}, "values": {"magnetic_order": "antiferromagnetic", "kind_of_order_is_decided_in_this_method": true, "net_moment_μB_per_formula_unit": 0.0, "site_moments_μB": {"Cr": [2.28, -2.28], "C": [0.25, -0.25]}, "list_of_orders": [{"order": "the ground state's order (spins opposed in none of the Cr–Cr pairs at 3.96 Å and all at 4.97 Å)", "energy_meV_per_magnetic_atom": -71}, {"order": "parallel spins", "energy_meV_per_magnetic_atom": 0}, {"order": "spins opposed in none of the Cr–Cr pairs at 3.96 Å and half at 4.97 Å", "energy_meV_per_magnetic_atom": 27}, {"order": "spins opposed in all of the Cr–Cr pairs at 3.96 Å and all at 4.97 Å", "energy_meV_per_magnetic_atom": 59}]}, "ground_state": {"method": "r²SCAN", "program": "dft", "energy_above_hull_meV_per_atom": 61}, "notes_on_the_results": {"notes": ["By their coarse meshes of k-points, the list's energies can be several meV off.", "Spins are parallel out to 3.92 Å, and opposed in all of the Cr–Cr pairs at 4.99 Å and in all at 6.34 Å. The spins form alternating (110) layers, 3.5 Å apart.", "This is the lowest state found from seven collinear starts. The list's distances and energies, per Cr, are from rougher runs with fewer k-points, on the structure relaxed from parallel spins. With the two compared states relaxed and with the full k-points, this state lies 73 meV per Cr below parallel spins. The list leaves out further states, from +127 up."]}}